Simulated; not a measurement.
{"formula": "AgMn7O12", "space_group": "Im-3", "property": "electric field gradients and quadrupole couplings", "method": {"name": "r²SCAN+U (U = 1.7 eV on Mn)", "program": "dft", "known_error": "In our tests on 74 crystals, none a known magnet or with a U, 83 quadrupole couplings lay typically 10% from the measured ones, but small ones can be far off, and in four salts with nearly degenerate d orbitals Fe's Mössbauer splittings were mostly 1.6 to 3 times too large."}, "notes": ["The gradients are for atoms at rest. Vzz is the tensor's principal value of largest size. A coupling is the size of eQVzz/h, for the isotope's tabulated quadrupole moment Q (Stone, IAEA, INDC(NDS)-0833, 2021). A site's number counts its element's sites in the structure's order.", "The gradients are those of the magnetic state, whose order, uneven filling of the orbitals or slight distortion can give a site a gradient or an asymmetry that the structure's symmetry forbids. Where it makes a site's atoms differ, the largest is given. An NQR line leaves out the hyperfine field of that order, which would split it.", "The remaining notes are on the crystal's structure and ground state.", "r²SCAN+U can choose the wrong magnetic order, or give one to a crystal that really has none."], "caution": "Some of these results are doubtful; see the notes after them.", "structure": {"cell": {"a": 7.348}, "sites": [["Ag", "2a", 0, 0, 0], ["Mn", "6b", 0, 0.5, 0.5], ["Mn", "8c", 0.25, 0.25, 0.25], ["O", "24g", 0, 0.1847, 0.3143]], "relaxed_in": "r²SCAN+U (U = 1.7 eV on Mn)", "starting_structure": "a calculated one from the Alexandria database"}, "values": {"sites": {"Ag": {"Vzz_1e21_V_per_m2": 0.0}, "Mn1": {"Vzz_1e21_V_per_m2": 8.98, "asymmetry": 0.01, "Vzz_axis": "along ⟨100⟩", "isotope": "55Mn", "quadrupole_coupling_size_MHz": 71.6, "highest_NQR_line_MHz": 21.5}, "Mn2": {"Vzz_1e21_V_per_m2": 0.11, "asymmetry": 0.0, "Vzz_axis": "along ⟨111⟩", "isotope": "55Mn", "quadrupole_coupling_size_MHz": 0.893, "highest_NQR_line_MHz": 0.268}, "O": {"Vzz_1e21_V_per_m2": -8.62, "asymmetry": 0.65, "isotope": "17O", "quadrupole_coupling_size_MHz": 5.34, "highest_NQR_line_MHz": 1.5}}}, "ground_state": {"method": "r²SCAN+U", "program": "dft", "energy_above_hull_meV_per_atom": 33, "magnetic_order": "ferromagnetic", "kind_of_order_is_decided_in_this_method": false}, "notes_on_the_results": {"notes": ["At Mn2, a coarser mesh of k-points changes the gradient by 8%.", "By Löwdin's projections, Mn1's d orbitals hold 5.02 electrons, and dxy + dx²−y² − (dxz + dyz)/2 − dz² is −0.24, with z along the axis of Vzz; Mn2's d orbitals hold 4.98 electrons, and dxy + dx²−y² − (dxz + dyz)/2 − dz² is −0.03, with z along the axis of Vzz. These counts move charge from anions to cations, so they compare only between sites with like neighbours, and to about 0.03 electron. A positive imbalance makes Vzz more positive, but uneven p orbitals, which aren't counted, often outweigh it.", "At O, a coarser mesh of k-points may change the gradient by up to a quarter, or by 0.04 × 10²¹ V/m² where it is small.", "The remaining notes are on the crystal's structure and ground state.", "The Mn ions lie on a symmetry axis and, by a rough count from the net moment, may have their d level partly filled, and no run started from a Jahn–Teller distortion that alternates from ion to ion. So r²SCAN+U could have missed a gap that needs such a distortion, or an order of the orbitals or charges.", "The electrons with a U may settle in several states, and this is the lowest that a search found in this cell.", "The crystal comes out as a metal with its U, which suits insulators: a U favours moments, and an order of charges or orbitals that would open a gap can be missed."]}, "run_times": {"this_property": ["r²SCAN+U single point with electric field gradients, 2 runs (20 atoms, spin-polarised): 20 s (8×8×8 k-mesh) and 33 s (864 k-points) on 16 vCPUs.", "r²SCAN+U single point (20 atoms, 8×8×8 k-mesh, spin-polarised): 31 s on 16 vCPUs (Intel Xeon).", "Together these used 22 vCPU-minutes."]}}